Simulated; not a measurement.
{"formula": "Pd3Cu2Au4", "space_group": "C2/m", "property": "relaxed structure and formation energy", "method": {"name": "r²SCAN", "program": "dft", "known_error": "On alloys and other crystals with few anions or none in our tests, it missed measured formation enthalpies by 0.05 eV per atom and volumes by 1.5% on average. Its competing phases and elements may have used any of our builds. Put on one zero, their energies agreed within 0.13 meV per atom in nine of ten, but about one magnetic run in fifty ended in another state."}, "notes": ["A learned potential took the relaxation's first steps, and DFT finished it. No distortion of lower symmetry was looked for, except any that an order of spins or orbitals brings, so the crystal may be unstable against one.", "The values with spin–orbit coupling rest on a further run, with no atom moved. All the others leave it out.", "The hull is built from a list of measured and predicted phases of these elements, in the same method. Most of those were relaxed by a learned potential and then loosely by DFT, which in a few left the potential's cell as it was.", "In our tests the cohesive energies of 22 transition metals missed by 0.4 eV per atom on average, and a compound carries its elements' errors in proportion.", "The states at the Fermi level are averaged over about 0.1 eV.", "A label such as Pd1 counts that element's sites, in the structure's order.", "The formation energy is relative to fcc Pd (ferromagnetic in r²SCAN, unlike the real metal; the moments lower that metal by about 10 meV per Pd atom), fcc Cu and fcc Au.", "Our list of phases has no other structure of this formula, so none was compared."], "structure": {"cell": {"a": 11.952, "b": 3.973, "c": 6.154, "beta": 108.91}, "sites": [["Pd", "2a", 0, 0, 0], ["Pd", "4i", 0.1164, 0, 0.681], ["Cu", "4i", 0.3344, 0, 0.0014], ["Au", "4i", 0.2226, 0, 0.3132], ["Au", "4i", 0.4473, 0, 0.6737]], "relaxed_in": "r²SCAN", "before_relaxation": {"source": "a calculated one from the Alexandria database", "space_group": "C2/m", "cell": {"a": 12.037, "b": 4.026, "c": 6.251, "beta": 108.82}, "sites": [["Pd", "2a", 0, 0, 0], ["Pd", "4i", 0.1159, 0, 0.6803], ["Cu", "4i", 0.334, 0, 0.0012], ["Au", "4i", 0.2228, 0, 0.3146], ["Au", "4i", 0.4473, 0, 0.6737]]}}, "values": {"formation_energy_eV_per_atom": -0.111, "energy_above_hull_meV_per_atom": 18, "cohesive_energy_eV_per_atom": 3.86, "band_gap_eV": 0.0, "states_at_fermi_level_per_eV_per_atom": 0.28, "unenhanced_sommerfeld_coefficient_mJ_per_K2_per_mol_of_atoms": 0.65, "density_g_per_cm3": 14.83, "volume_Å3_per_atom": 15.36, "magnetic_order": "none", "formation_energy_with_spin_orbit_eV_per_atom": -0.119, "band_gap_with_spin_orbit_eV": 0.0, "states_at_fermi_level_with_spin_orbit_per_eV_per_atom": 0.29, "dimensions_of_bonding": 3, "is_polar": false, "nearest_neighbours_Å": {"Cu–Au": 2.67, "Pd–Cu": 2.71, "Pd–Au": 2.73}, "neighbours": {"Pd1": "6 Au (2 at 2.73 and 4 at 2.75 Å), 2 Pd at 2.75 Å and 4 Cu at 2.81 Å [cuboctahedron]", "Pd2": "3 Cu at 2.71 Å, 2 Pd at 2.75 and 2.95 Å and 7 Au at 2.76 to 2.93 Å [cuboctahedron]", "Cu": "5 Au at 2.67 to 2.77 Å, 5 Pd (3 at 2.71 and 2 at 2.81 Å) and 2 Cu at 2.83 Å [cuboctahedron]", "Au1": "3 Cu (1 at 2.67 and 2 at 2.70 Å), 4 Pd (1 at 2.73, 2 at 2.76 and 1 at 2.93 Å) and 5 Au (2 at 2.86, 1 at 2.88 and 2 at 2.95 Å) [cuboctahedron]", "Au2": "2 Cu at 2.72 and 2.77 Å, 6 Pd (2 at 2.75, 2 at 2.82 and 2 at 2.87 Å) and 4 Au (1 at 2.81, 2 at 2.86 and 1 at 2.88 Å) [cuboctahedron]"}, "lowest_mixture_of_other_formulas": [{"formula": "Pd3Cu2Au3", "space_group": "Immm", "share_of_atoms": 0.622, "formation_energy_eV_per_atom": -0.138, "structure_is_from": "OQMD"}, {"formula": "Pd3Au8", "space_group": "C2/m", "share_of_atoms": 0.244, "formation_energy_eV_per_atom": -0.099, "structure_is_from": "Alexandria"}, {"formula": "PdCu2Au", "space_group": "I4/mmm", "share_of_atoms": 0.133, "formation_energy_eV_per_atom": -0.14, "structure_is_from": "OQMD"}], "energy_above_that_mixture_meV_per_atom": 18}, "notes_on_the_results": {"notes": ["No lower state came from starting with parallel spins.", "Its electrons could fill whole bands, but these overlap the next by at least 1.60 eV."]}, "run_times": {"relaxation_and_ground_state": ["The learned potential PET-MAD, first guess at the structure, which DFT may not use (9 atoms): 11 s on 4 vCPUs (AMD EPYC).", "r²SCAN single point, 4 runs (9 atoms): from 12 s (72 k-points, spin-polarised) to 25 s (225 k-points, spin-polarised, light settings) on 4 vCPUs (AMD EPYC), summing to 75 s.", "r²SCAN single point (9 atoms, 720 k-points): 10 s on 16 vCPUs (AMD EPYC).", "r²SCAN relaxation (9 atoms, 288 k-points, 5 steps): 12 s on 16 vCPUs (AMD EPYC).", "r²SCAN single point with band energies (9 atoms, 360 k-points, bands at 463 k-points): 23 s on 16 vCPUs (AMD EPYC).", "r²SCAN single point with density of states (9 atoms, 128 k-points, 1,024-point k-mesh for the density of states): 14 s on 16 vCPUs (AMD EPYC).", "r²SCAN+SOC single point with density of states (9 atoms, 128 k-points, 1,024-point k-mesh for the density of states): 43 s on 16 vCPUs (AMD EPYC).", "Together these used 33 vCPU-minutes."]}}